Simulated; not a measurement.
{"formula": "Na2Er2B2TeO10", "space_group": "P2_1/c", "property": "electronic permittivity and Born charges", "method": {"name": "HSE06 perturbation theory, with the ions held, on the structure from r²SCAN", "program": "our DFT code", "known_error": "In our tests of HSE06 on 19 crystals without moments, the electronic permittivity was typically 2% from the measured one, and at worst 35% too low, but no tested crystal had 4f in the core."}, "notes": ["The indices and the reflectance, at normal incidence, hold well below the gap and above the vibrations, and the polarisability is by Clausius and Mossotti's relation. A single permittivity is a mean over directions, and the single index and the reflectance follow from the mean electronic permittivity. The principal indices are listed lowest first, and the birefringence is their spread.", "Tensors have x along a and y in the plane of a and b, and a Born tensor is that of the atom at its site's listed position, with a row for each direction of the field. An element's sites are numbered in the structure's order.", "The structure's stability wasn't tested in HSE06.", "The values leave out spin–orbit coupling.", "The remaining notes are on the crystal's structure and ground state.", "Er is calculated as trivalent, with its 4f electrons held in the core, so their moment and levels are left out. Its PAW file is pslibrary's, regenerated with an added f projector that was set by agreement with VASP.", "The gap in r²SCAN is usually too narrow, but the 4f levels that are left out, above all Pr's and Tb's, can really lie inside a wide gap, and make the real one narrower still.", "The ground state's values with spin–orbit coupling are our DFT code's without it, plus the changes that VASP finds in r²SCAN, since our DFT code can't add it with our PAW files that hold 4f electrons in the core."], "values": {"electronic_permittivity": 3.05, "refractive_index": 1.75, "principal_refractive_indices": [1.738, 1.744, 1.76], "birefringence": 0.022, "reflectance_below_the_gap": 0.074, "electronic_polarisability_Å3_per_formula_unit": 19.5, "electronic_permittivity_tensor": [[3.03, 0, 0.03], [0, 3.04, 0], [0.03, 0, 3.09]], "born_charges_e": [{"site": "Na", "mean": 1.14, "tensor": [[1.25, -0.02, -0.02], [0.03, 1.08, 0.04], [-0.03, -0.01, 1.1]]}, {"site": "Er", "mean": 3.76, "tensor": [[3.65, 0.05, -0.35], [-0.13, 3.84, 0.06], [-0.04, 0.03, 3.79]]}, {"site": "B", "mean": 2.25, "tensor": [[2.71, 1.17, 0.38], [0.76, 1.32, 0.42], [-0.22, 0.39, 2.7]]}, {"site": "Te", "mean": 4.94, "tensor": [[4.28, -0.27, 0.24], [-0.22, 5.21, 0.03], [0.24, 0.11, 5.34]]}, {"site": "O1", "mean": -2.01, "tensor": [[-1.25, 0.09, 0.21], [0.2, -2.31, 0.25], [0.09, 0.33, -2.46]]}, {"site": "O2", "mean": -1.96, "tensor": [[-1.47, -0.36, 0.38], [-0.24, -2.13, 0.21], [0.39, 0.25, -2.26]]}, {"site": "O3", "mean": -1.91, "tensor": [[-2.39, -0.14, 0.43], [-0.16, -1.75, 0.18], [0.48, 0.23, -1.59]]}, {"site": "O4", "mean": -1.77, "tensor": [[-1.59, -0.26, -0.59], [-0.19, -1.2, -0.44], [-0.3, -0.43, -2.53]]}, {"site": "O5", "mean": -1.97, "tensor": [[-3.05, 0.67, -0.57], [0.56, -1.45, 0.24], [-0.48, 0.22, -1.42]]}]}, "structure": {"cell": {"a": 6.267, "b": 9.862, "c": 6.685, "beta": 103.7}, "sites": [["Na", "4e", 0.414, 0.1106, 0.8308], ["Er", "4e", 0.1263, 0.6667, 0.0225], ["B", "4e", 0.3372, 0.0998, 0.372], ["Te", "2a", 0, 0, 0], ["O", "4e", 0.006, 0.1508, 0.8219], ["O", "4e", 0.1609, 0.6167, 0.3628], ["O", "4e", 0.1975, 0.0609, 0.4905], ["O", "4e", 0.2915, 0.0615, 0.1622], ["O", "4e", 0.4794, 0.6726, 0.0542]], "relaxed_in": "r²SCAN", "starting_structure": "a measured one from the Crystallography Open Database"}, "ground_state": {"method": "r²SCAN", "program": "our DFT code", "energy_above_hull_meV_per_atom": 0, "magnetic_order_without_4f_moments": "none"}, "run_times": {"this_property": ["Our DFT code, HSE06 single point (34 atoms, 8 k-points): 97 s on 16 vCPUs (AMD EPYC).", "Our DFT code, HSE06 DFPT permittivity and Born charges with their ground state (34 atoms, 8 k-points): 16 min on 16 vCPUs (Intel Xeon).", "Together these used 4.6 vCPU-hours."]}}